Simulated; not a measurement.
{"formula": "ThB4", "space_group": "P4/mbm", "property": "surface energy and work function", "of": {"face": "(2 1 1)", "termination": "B, with B at 0.23 Å and ThB4 at 0.45 Å beneath it as cut"}, "method": {"name": "r²SCAN on a slab", "program": "dft", "known_error": "In our r²SCAN tests, work functions were 0.2 eV too low on average and up to 0.7 (37 faces of 16 crystals), and five elements' mean surface energies within 21% of measurement; compounds' are untested."}, "notes": ["The surface stress is rough: in our test on one face of a metal, it went from 0.8 to 1.9 N/m with the mesh and the thickness.", "The slab is bare and stoichiometric. A learned potential (PET-OMat) chose its cut and starting positions, from which r²SCAN relaxed it. A reconstruction may have been missed, and no other thickness was tried.", "The values leave out spin–orbit coupling."], "structure": {"cell": {"a": 7.26, "c": 4.122}, "sites": [["Th", "4g", 0.1853, 0.6853, 0], ["B", "4e", 0, 0, 0.2009], ["B", "4h", 0.4098, 0.9098, 0.5], ["B", "8j", 0.039, 0.1745, 0.5]], "relaxed_in": "r²SCAN", "starting_structure": "a measured one from the Crystallography Open Database", "slab": {"atoms": 100, "thickness_A": 12.8, "surface_cell": {"a": 8.35, "b": 10.99, "gamma": 111.7}}}, "values": {"surface_energy_J_per_m2": 2.01, "work_function_eV": 3.79, "tensile_surface_stress_averaged_over_directions_N_per_m": 2.0, "outer_atoms_move_out_from_slab_middle_A": {"B": -0.08}}, "ground_state": {"method": "r²SCAN", "program": "dft", "energy_above_hull_meV_per_atom": 0, "magnetic_order": "none"}, "notes_on_the_results": {"notes": ["The cut breaks 42.3 Th–B (2.78 to 3.09 Å), 11.7 B–B (1.66 to 1.85 Å) and 8.2 Th–Th (3.75 to 3.81 Å) bonds per nm², for the two new faces together."]}, "run_times": {"this_property": ["The learned potential PET-OMat, first guess at the structure, which DFT may not use (20 atoms): 9 s on 4 vCPUs (AMD EPYC).", "The learned potential PET-OMat, screening and relaxations of candidate slabs, 4 runs (at most 112 atoms): from 69 s (1 face) to 5.5 min (11 faces) on 16 vCPUs (AMD EPYC), summing to 10 min.", "r²SCAN relaxation in a fixed cell, 3 runs (cell with vacuum): from 38 s (40 atoms, 36 k-points, 6 steps) to 96 s (100 atoms, 20 k-points, 6 steps) on 16 vCPUs (AMD EPYC), summing to 2.9 min.", "r²SCAN single point, 6 runs: from 21 s (20 atoms, 1,008 k-points) to 98 s (100 atoms, 35 k-points, cell with vacuum) on 16 vCPUs (AMD EPYC), summing to 4.3 min.", "Together these used 4.7 vCPU-hours.", "These runs were for 3 cuts of its faces together."]}}